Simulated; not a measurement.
{"series": "GaSe-type GaInSe₂ (Se–Ga–In–Se from the bottom) on one layer, parallel, on a common lattice", "what_changes": "the lower layer", "about": "These values are gathered from the members' own records, and the series may have further members that aren't given here. A pair of members is compared in the methods that have both. The methods disagree on it if two put it in opposite orders, each by more than any stated margin, and it's otherwise too close to tell if one is within that margin. Signs are counted likewise. A percentage is null where the mean size is within the margin. Agreement between methods doesn't show that they're right.", "quantities": [{"quantity": "the size of the change in the potential's step between the two hollow stackings, in mV", "methods_and_checks": ["Plane-wave PAW DFT in VASP, for free-standing layers with static nuclei, each in its method's own structure. Any values in HSE06 or the RPA are instead single points on the r²SCAN+rVV10 structures. Each layer's type of structure is assumed, and it may never have been made in that form. r²SCAN+rVV10's steps are 10% off measured ones in bilayers and 20% in thicker stacks, for BN and dichalcogenides. It puts MoS₂'s above those of WS₂, MoSe₂ and WSe₂, where the one study of all four puts it lowest. Barriers, binding energies and gaps weren't checked against measurements, and the one wall's width that was is 51% too large. "], "members": [{"member": "GaSe-type GaInSe₂ (Se–Ga–In–Se from the bottom)", "r²SCAN+rVV10": 21.6, "LDA": 47.1, "HSE06-D3(BJ)": 18.1}, {"member": "GaSe-type GaInSe₂ (Se–In–Ga–Se from the bottom)", "r²SCAN+rVV10": 32.0, "LDA": 60.2, "HSE06-D3(BJ)": 24.1}, {"member": "SnSe₂", "r²SCAN+rVV10": 16.0, "LDA": 17.1, "HSE06-D3(BJ)": 12.7}, {"member": "ZrSe₂", "r²SCAN+rVV10": 29.5, "LDA": 41.1, "HSE06-D3(BJ)": 20.0}], "agreement": {"margin": 1.0, "all methods": {"on_each_member's_sign": {"agree": 4, "disagree": 0}, "on_each_pair's_order": {"agree": 5, "disagree": 1}}, "LDA against r²SCAN+rVV10": {"on_each_member's_sign": {"agree": 4, "disagree": 0}, "on_each_pair's_order": {"agree": 5, "disagree": 1}, "mean_difference": 16.6, "mean_absolute_difference_as_percent_of_the_mean_size": 67.0, "mean_absolute_difference_in_changes_between_members_as_percent_of_their_mean_size": 170.3}, "HSE06-D3(BJ) against r²SCAN+rVV10": {"on_each_member's_sign": {"agree": 4, "disagree": 0}, "on_each_pair's_order": {"agree": 6, "disagree": 0}, "mean_difference": -6.05, "mean_absolute_difference_as_percent_of_the_mean_size": 24.4, "mean_absolute_difference_in_changes_between_members_as_percent_of_their_mean_size": 41.1}}}, {"quantity": "the barrier to sliding out of the lower hollow, in meV per cell"}, {"quantity": "the binding energy, in meV/Å²"}, {"quantity": "the spacing in the lower hollow, in Å", "methods_and_checks": ["Plane-wave PAW DFT in VASP, for free-standing layers with static nuclei, each in its method's own structure. Any values in HSE06 or the RPA are instead single points on the r²SCAN+rVV10 structures. Each layer's type of structure is assumed, and it may never have been made in that form. r²SCAN+rVV10's steps are 10% off measured ones in bilayers and 20% in thicker stacks, for BN and dichalcogenides. It puts MoS₂'s above those of WS₂, MoSe₂ and WSe₂, where the one study of all four puts it lowest. Barriers, binding energies and gaps weren't checked against measurements, and the one wall's width that was is 51% too large. "], "members": [{"member": "GaSe-type GaInSe₂ (Se–Ga–In–Se from the bottom)", "r²SCAN+rVV10": 3.202, "LDA": 2.963}, {"member": "GaSe-type GaInSe₂ (Se–In–Ga–Se from the bottom)", "r²SCAN+rVV10": 3.229, "LDA": 2.999}, {"member": "SnSe₂", "r²SCAN+rVV10": 3.154, "LDA": 2.844}, {"member": "ZrSe₂", "r²SCAN+rVV10": 3.129, "LDA": 2.863}], "agreement": {"margin": 0.005, "all methods": {"on_each_member's_sign": {"agree": 4, "disagree": 0}, "on_each_pair's_order": {"agree": 5, "disagree": 1}}, "LDA against r²SCAN+rVV10": {"on_each_member's_sign": {"agree": 4, "disagree": 0}, "on_each_pair's_order": {"agree": 5, "disagree": 1}, "mean_difference": -0.261, "mean_absolute_difference_as_percent_of_the_mean_size": 8.2, "mean_absolute_difference_in_changes_between_members_as_percent_of_their_mean_size": 76.7}}}, {"quantity": "the gap in the hollow that is lower in r²SCAN+rVV10, in eV", "methods_and_checks": ["Plane-wave PAW DFT in VASP, for free-standing layers with static nuclei, each in its method's own structure. Any values in HSE06 or the RPA are instead single points on the r²SCAN+rVV10 structures. Each layer's type of structure is assumed, and it may never have been made in that form. r²SCAN+rVV10's steps are 10% off measured ones in bilayers and 20% in thicker stacks, for BN and dichalcogenides. It puts MoS₂'s above those of WS₂, MoSe₂ and WSe₂, where the one study of all four puts it lowest. Barriers, binding energies and gaps weren't checked against measurements, and the one wall's width that was is 51% too large. "], "members": [{"member": "GaSe-type GaInSe₂ (Se–Ga–In–Se from the bottom)", "r²SCAN+rVV10": 1.472, "LDA": 1.039, "HSE06": 1.853}, {"member": "GaSe-type GaInSe₂ (Se–In–Ga–Se from the bottom)", "r²SCAN+rVV10": 1.511, "LDA": 1.098, "HSE06": 1.897}, {"member": "SnSe₂", "r²SCAN+rVV10": 0.734, "LDA": 0.432, "HSE06": 1.123}, {"member": "ZrSe₂", "r²SCAN+rVV10": 0.818, "LDA": 0.425, "HSE06": 1.199}], "agreement": {"margin": 0.02, "all methods": {"on_each_member's_sign": {"agree": 4, "disagree": 0}, "on_each_pair's_order": {"agree": 5, "disagree": 0, "too_close_to_tell": 1}}, "LDA against r²SCAN+rVV10": {"on_each_member's_sign": {"agree": 4, "disagree": 0}, "on_each_pair's_order": {"agree": 5, "disagree": 0, "too_close_to_tell": 1}, "mean_difference": -0.385, "mean_absolute_difference_as_percent_of_the_mean_size": 34.0, "mean_absolute_difference_in_changes_between_members_as_percent_of_their_mean_size": 13.8}, "HSE06 against r²SCAN+rVV10": {"on_each_member's_sign": {"agree": 4, "disagree": 0}, "on_each_pair's_order": {"agree": 6, "disagree": 0}, "mean_difference": 0.384, "mean_absolute_difference_as_percent_of_the_mean_size": 33.9, "mean_absolute_difference_in_changes_between_members_as_percent_of_their_mean_size": 1.0}}}]}